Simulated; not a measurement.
{"formula": "CaGe2O5", "space_group": "P-1", "property": "Seebeck coefficient against doping and temperature", "of": {"carriers": "holes"}, "method": {"name": "Boltzmann equation at a constant relaxation time, on r²SCAN's bands with spin–orbit coupling", "program": "The DFT code and BoltzTraP2 26.3.1", "known_error": "In our only tests with gaps over 1 eV in r²SCAN, on three oxides and TiCoSb, whose gaps reach 2.2 eV, it fell short of all 14 measured coefficients, typically by a third."}, "notes": ["BoltzTraP2 interpolated the bands from 321 k-points that symmetry leaves distinct, and misses further points near the edges by about 1 meV.", "Each mass is that of one parabolic band with as many holes and the same conductivity or Seebeck coefficient.", "The values without an axis are for grains of all orientations side by side. In so low a symmetry the axes are the conductivity's principal ones, which are found anew at each doping and temperature.", "While one sign of carrier conducts, the coefficient depends on how the relaxation time changes with energy, and not on its length. The second set of values has scattering in proportion to the density of states, which in doped crystals missed measurements by more, nearly always falling short, and sometimes had the wrong sign.", "Doping only moves the Fermi level in the static crystal's bands, which is crude at 10²¹ per cm³. Phonon drag and polarons are left out, and whether the crystal can be so doped or so heated isn't calculated.", "The remaining notes are on the crystal's structure and ground state.", "The gap in r²SCAN is typically 20 to 30% too narrow, by our tests."], "caution": "Some of these results are doubtful; see the notes after them.", "structure": {"cell": {"a": 5.423, "b": 5.535, "c": 6.882, "alpha": 105.18, "beta": 101.94, "gamma": 106.74}, "sites": [["Ca", "2i", 0.3388, 0.6808, 0.2307], ["Ge", "1a", 0, 0, 0], ["Ge", "1b", 0, 0, 0.5], ["Ge", "2i", 0.3113, 0.6807, 0.742], ["O", "2i", 0.068, 0.9298, 0.2459], ["O", "2i", 0.0786, 0.685, 0.8848], ["O", "2i", 0.2597, 0.3571, 0.5811], ["O", "2i", 0.3, 0.8868, 0.5889], ["O", "2i", 0.3778, 0.2345, 0.0655]], "relaxed_in": "r²SCAN", "starting_structure": "a measured one from the Crystallography Open Database"}, "values": {"net_doping_per_cm3": [1e+18, 1e+19, 1e+20, 1e+21], "seebeck_coefficient_microvolt_per_K": {"300 K": [715, 517, 320, 137], "600 K": [780, 582, 384, 187], "900 K": [808, 609, 411, 211]}, "seebeck_coefficient_with_scattering_by_density_of_states_microvolt_per_K": {"300 K": [660, 462, 267, 97], "600 K": [752, 554, 356, 169], "900 K": [793, 595, 397, 202]}, "seebeck_coefficient_by_axis_microvolt_per_K": {"best conducting": {"300 K": [704, 506, 308, 122], "600 K": [769, 570, 372, 177], "900 K": [804, 605, 407, 210]}, "second": {"300 K": [745, 547, 351, 169], "600 K": [806, 607, 409, 208], "900 K": [820, 622, 423, 220]}, "third": {"300 K": [703, 505, 308, 118], "600 K": [758, 560, 361, 162], "900 K": [783, 585, 386, 185]}}, "conductivity_over_relaxation_time_1e18_per_ohm_m_s": {"300 K": [0.0081, 0.08, 0.8, 7.2], "600 K": [0.0062, 0.062, 0.61, 5.6], "900 K": [0.0049, 0.049, 0.49, 4.6]}, "conductivity_over_relaxation_time_by_axis_1e18_per_ohm_m_s": {"best conducting": {"300 K": [0.014, 0.14, 1.4, 11], "600 K": [0.0095, 0.095, 0.94, 8.4], "900 K": [0.0073, 0.073, 0.73, 6.7]}, "second": {"300 K": [0.0067, 0.067, 0.67, 6.9], "600 K": [0.0065, 0.065, 0.65, 6.4], "900 K": [0.0057, 0.057, 0.57, 5.5]}, "third": {"300 K": [0.0037, 0.037, 0.37, 3.1], "600 K": [0.0025, 0.025, 0.24, 2.1], "900 K": [0.0018, 0.018, 0.17, 1.6]}}, "fermi_level_below_the_valence_band_top_eV": {"300 K": [-0.15, -0.09, -0.03, 0.05], "600 K": [-0.36, -0.24, -0.12, 0.01], "900 K": [-0.59, -0.41, -0.23, -0.04]}, "conductivity_mass_in_electron_masses": {"300 K": [3.5, 3.5, 3.5, 3.9], "600 K": [4.6, 4.6, 4.6, 5.0], "900 K": [5.7, 5.7, 5.7, 6.1]}, "seebeck_mass_in_electron_masses": {"300 K": [5.6, 5.6, 5.6, 5.4], "600 K": [4.6, 4.6, 4.6, 4.3], "900 K": [3.8, 3.8, 3.8, 3.5]}, "highest_power_factor_over_relaxation_time_1e10_W_per_m_K2_s": {"300 K": 14, "600 K": 20, "900 K": 20}, "doping_at_that_power_factor_per_cm3": {"300 K": 7e+20, "600 K": 1e+21, "900 K": 1e+21}, "seebeck_coefficient_at_that_power_factor_microvolt_per_K": {"300 K": 165, "600 K": 187, "900 K": 211}, "gap_of_these_bands_eV": 3.47}, "ground_state": {"method": "r²SCAN", "program": "dft", "energy_above_hull_meV_per_atom": 0, "magnetic_order": "none"}, "notes_on_the_results": {"notes": ["The bands have a gap of 3.47 eV, against a gap of 3.47 eV without spin–orbit coupling.", "Within 0.3 eV of their top, the valence bands have maxima at a point near k = (0.15, 0.17, −0.2) (2 valleys) and at the zone-boundary point k = (0, 0.5, −0.5) (one valley, 0.26 eV lower). Here k is in the reciprocal axes of the conventional cell. Valleys with a barrier of under 15 meV between them count as one.", "The highest power factor is sought among the dopings of 10¹⁷ to 10²¹ per cm³ that give the coefficient the carriers' own sign, and leave the Fermi level within 0.5 eV of the gap. At 600 and 900 K it is still rising at one of those limits."]}, "run_times": {"this_property": ["r²SCAN+SOC single point with band energies, 3 runs (16 atoms, 60 k-points): from 41 s (bands at 71 k-points) to 2.8 min (bands at 159 k-points) on 16 vCPUs, summing to 4.5 min.", "BoltzTraP2, band interpolation and Boltzmann transport (16 atoms, 8 bands, 321 irreducible k-points): 8 s on 4 vCPUs (Intel Xeon).", "BoltzTraP2, band interpolation and search for valleys (16 atoms, 8 bands, 321 irreducible k-points): 5 s on 4 vCPUs (Intel Xeon).", "Together these used 73 vCPU-minutes."]}}